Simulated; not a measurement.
{"formula": "SbPF6", "space_group": "Pm", "property": "phonon spectrum", "method": {"name": "harmonic phonons by finite displacements in r²SCAN+rVV10", "program": "Our DFT code for the forces and phonopy 4.13 for the interpolation, with our own scripts for the force constants and sums", "known_error": "In our tests of r²SCAN, 11 of 136 crystals with a measured structure had an imaginary mode, and in 7 crystals whose lowest mode was at 20i to 73i cm⁻¹, VASP's lay within 9 cm⁻¹ of it."}, "notes": ["The force constants are from frozen waves at 8 distinct wavevectors, on a superlattice that is at least 8 Å across.", "The LO–TO splitting is from Born charges and ε∞ found by perturbation theory in our DFT code with r²SCAN.", "The optical frequencies at Γ are without the shift of the longitudinal modes.", "The zone's boundary is listed only where a wave doubles the cell.", "The dispersion's lines are in the reciprocal axes of the conventional cell, and run from Γ up to the wave that doubles the primitive cell. A point with * is interpolated, which is least sure for the lowest branches, and can make a real mode imaginary. At ζ = 0 the longitudinal modes have their shift for that direction. On a superlattice under 10 Å across, a low mode with * can be off by half or more, as one was in our test of HfVGe. A mode with * that lies below the lowest calculated one may be the interpolation's own error.", "A negative frequency is an imaginary one.", "Wavevectors q are in the reciprocal axes of the conventional cell.", "The values leave out spin–orbit coupling.", "The remaining notes are on the crystal's structure and ground state.", "The gap of a halide in r²SCAN+rVV10 is typically 25 to 35% too narrow, by our tests."], "caution": "Some of these results are doubtful; see the notes after them.", "structure": {"cell": {"a": 4.428, "b": 7.92, "c": 4.208, "beta": 118.69}, "sites": [["Sb", "1a", 0, 0, 0], ["P", "1b", 0.4557, 0.5, 0.4587], ["F", "1a", 0.8952, 0, 0.4393], ["F", "1b", 0.794, 0.5, 0.4208], ["F", "2c", 0.2662, 0.3523, 0.1765], ["F", "2c", 0.6457, 0.1684, 0.8151]], "relaxed_in": "r²SCAN+rVV10", "starting_structure": "a calculated one from the Open Quantum Materials Database"}, "values": {"has_imaginary_modes": true, "most_imaginary_frequency_cm-1": -36, "most_imaginary_at": "q = (1/2, 0, 1/2)", "highest_frequency_cm-1": 865, "optical_frequencies_at_gamma_cm-1": [33, 48, 73, 85, 99, 102, 108, 122, 161, 188, 207, 253, 294, 337, 351, 466, 569, 593, 766, 776, 817], "highest_longitudinal_frequency_at_gamma_cm-1": 847, "frequencies_at_zone_boundary_cm-1": {"q = (1/2, 0, 1/2)": [-36, -16, 52, 53, 69, 75, 84, 92, 102, 124, 126, 165, 240, 246, 299, 341, 358, 457, 478, 563, 606, 761, 781, 865], "q = (0, 0, 1/2)": [-32, 39, 45, 68, 76, 77, 81, 90, 98, 105, 111, 163, 240, 247, 300, 338, 349, 453, 478, 565, 610, 757, 782, 850], "q = (1/2, 0, 0)": [-31, 21, 53, 62, 70, 81, 83, 96, 112, 118, 126, 158, 189, 190, 280, 282, 339, 354, 470, 560, 620, 760, 813, 838], "q = (1/2, 1/2, 1/2)": [-25, 8, 47, 67, 74, 81, 82, 87, 97, 113, 132, 166, 240, 244, 298, 341, 357, 455, 474, 570, 606, 769, 778, 864], "q = (0, 1/2, 1/2)": [-20, 35, 46, 62, 65, 79, 83, 93, 98, 109, 111, 165, 241, 246, 299, 338, 349, 456, 475, 565, 605, 763, 781, 846], "q = (1/2, 1/2, 0)": [8, 21, 46, 60, 66, 74, 92, 97, 101, 127, 134, 158, 187, 190, 279, 282, 340, 354, 470, 563, 611, 767, 809, 838], "q = (0, 1/2, 0)": [15, 24, 28, 45, 54, 58, 86, 97, 107, 118, 124, 163, 186, 207, 253, 294, 338, 351, 466, 593, 607, 765, 817, 826]}, "dispersion_cm-1": {"(ζ, 0, 0)": {"ζ = 0": [0, 0, 0, 33, 48, 74, 85, 99, 102, 109, 122, 161, 188, 207, 272, 294, 337, 353, 466, 569, 616, 776, 814, 818], "ζ = 1/8*": [-29, 10, 23, 42, 43, 78, 85, 100, 103, 112, 120, 161, 188, 205, 274, 292, 337, 353, 466, 568, 617, 773, 812, 824], "ζ = 1/4*": [-39, 11, 36, 49, 57, 82, 85, 101, 104, 116, 121, 160, 188, 199, 277, 288, 338, 353, 468, 565, 619, 767, 811, 831], "ζ = 3/8*": [-24, -22, 46, 62, 67, 80, 83, 98, 112, 114, 125, 159, 189, 193, 280, 284, 339, 354, 469, 562, 620, 762, 813, 836], "ζ = 1/2": [-31, 21, 53, 62, 70, 81, 83, 96, 112, 118, 126, 158, 189, 190, 280, 282, 339, 354, 470, 560, 620, 760, 813, 838]}, "(0, ζ, 0)": {"ζ = 0": [0, 0, 0, 33, 52, 73, 85, 100, 102, 108, 134, 165, 189, 207, 253, 294, 338, 351, 465, 593, 607, 766, 817, 826], "ζ = 1/8*": [4, 10, 15, 32, 52, 71, 86, 99, 104, 108, 133, 165, 188, 207, 253, 294, 338, 351, 465, 593, 607, 766, 817, 826], "ζ = 1/4*": [8, 18, 27, 31, 52, 67, 86, 98, 107, 108, 131, 164, 187, 207, 253, 294, 338, 351, 466, 593, 607, 765, 817, 826], "ζ = 3/8*": [12, 25, 26, 40, 53, 62, 86, 97, 107, 114, 127, 163, 186, 207, 253, 294, 338, 351, 466, 593, 607, 765, 817, 826], "ζ = 1/2": [15, 24, 28, 45, 54, 58, 86, 97, 107, 118, 124, 163, 186, 207, 253, 294, 338, 351, 466, 593, 607, 765, 817, 826]}, "(0, 0, ζ)": {"ζ = 0": [0, 0, 0, 33, 48, 76, 85, 99, 107, 122, 161, 188, 206, 225, 257, 337, 350, 373, 479, 569, 605, 773, 776, 842], "ζ = 1/8*": [13, 19, 28, 47, 58, 82, 85, 101, 107, 119, 143, 183, 204, 235, 265, 337, 350, 388, 478, 568, 606, 772, 774, 843], "ζ = 1/4*": [23, 31, 45, 46, 69, 76, 97, 100, 112, 122, 124, 150, 224, 242, 281, 337, 350, 419, 478, 567, 608, 764, 777, 846], "ζ = 3/8*": [-13, 40, 44, 62, 64, 78, 92, 94, 108, 110, 114, 155, 236, 246, 294, 338, 349, 444, 478, 565, 609, 759, 781, 849], "ζ = 1/2": [-32, 39, 45, 68, 76, 77, 81, 90, 98, 105, 111, 163, 240, 247, 300, 338, 349, 453, 478, 565, 610, 757, 782, 850]}}, "density_of_states": {"bin_width_cm-1": 50, "percent_of_modes": [10, 20, 15, 4, 7, 5, 6, 4, 1, 5, 0, 5, 4, 0, 0, 7, 4, 1], "percent_imaginary": 2.7}, "mean_frequency_cm-1": null, "zero_point_energy_meV_per_atom": null, "vibrational_entropy_J_per_K_mol_atoms": null, "isochoric_heat_capacity_J_per_K_mol_atoms": null}, "ground_state": {"method": "r²SCAN+rVV10", "program": "our DFT code", "energy_above_hull_meV_per_atom": 54, "magnetic_order": "none"}, "notes_on_the_results": {"notes": ["There are imaginary modes at 5 of the 8 wavevectors that were calculated. The lowest calculated mode is 36i cm⁻¹ at q = (1/2, 0, 1/2). It has 100% of its kinetic energy on F. F moves furthest. So the crystal would distort at 0 K, unless zero-point motion prevents it. Heat can make such a structure stable, which harmonic phonons can't show.", "The sums over the modes don't count as values, since they need every mode to be real. With every imaginary mode, which is 2.7% of all, taken as a real one of the same size, the sums over the zone give a mean frequency of 285 cm⁻¹, a zero-point energy of 53.0 meV per atom, and at 298 K an entropy of 32.1 and a heat capacity of 20.3 J/(K·mol of atoms). The lowest gap in the spectrum runs from 488 to 560 cm⁻¹.", "The remaining notes are on the crystal's structure and ground state.", "The crystal's relaxation moved far from the starting structure."]}, "run_times": {"this_property": ["Our DFT code, r²SCAN+rVV10 single point, 119 runs: from 11 s (8 atoms, 96 k-points) to 42 s (16 atoms, 48 k-points) on 4 vCPUs, summing to 47 min.", "Our DFT code, r²SCAN DFPT permittivity and Born charges with their ground state (8 atoms, 81 k-points, further k-points of its own for the field's response): 7 s on 16 vCPUs (AMD EPYC).", "phonopy, phonon spectrum and thermal properties from given force constants (8 atoms): 2 s on 4 vCPUs (Intel Xeon).", "phonopy, phonon density of states from given force constants (8 atoms): 2 s on 4 vCPUs (Intel Xeon).", "phonopy, phonon dispersion from given force constants (8 atoms): 2 s on 4 vCPUs (Intel Xeon).", "Together these used 3.2 vCPU-hours."]}}